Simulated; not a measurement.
{"formula": "Y6CuTe5", "space_group": "C2/m", "property": "orbital make-up of the electronic states", "method": {"name": "r²SCAN+rVV10, with Löwdin's projections of the states", "program": "our DFT code", "known_error": "In our tests on 61 crystals, our DFT code and VASP agreed within 0.05 eV on a centre and 1 point on a share nine times in ten, but another choice of orbitals often changes a share by 10 to 60% of itself, and typically moves a centre by 0.1 eV, or by 0.3 for an early metal's d and 0.7 for a metal's p."}, "notes": ["Our DFT code projects the states on free atoms' orbitals, made orthogonal by Löwdin's method, and our own script averages over energy, so counts and shares are approximate.", "A shell's centre is the mean energy of the middle 80% of its filled states, over all its element's atoms, and its marks are the means around their 10% and 90% points. Its count includes its share of the bonds, so a formally empty shell has one too.", "Energies are from the Fermi level, and states are counted down to −12 eV, or −17 for Y 4d, Te 5s and Te 5p. A shell may have gaps between its marks, so its centre is a mean and needn't be a level. Weight in a distant band can pull a mark far out, and the centre too.", "Densities of states are of both spins, and are converged to about 5%, except beside narrow peaks and in dips. Those at the Fermi level are averaged over about 0.1 eV, so beside a steep edge they take in its tail.", "The rest of the states lies in shells that aren't named, such as most elements' outer s, or in no orbital, as between the atoms. Most metals' empty p shells aren't projected on, so their neighbours' counts and shares take in part of that weight.", "The d shell of Y is wide enough to take in part of the neighbours' states, so its weight in the filled states and at the Fermi level can be too high.", "These states are calculated without spin–orbit coupling, which would split Te 5p."], "structure": {"cell": {"a": 7.5, "b": 12.925, "c": 7.464, "beta": 109.39}, "sites": [["Y", "4i", 0.2208, 0, 0.7642], ["Y", "8j", 0.2246, 0.1502, 0.2261], ["Cu", "2a", 0, 0, 0], ["Te", "2d", 0, 0.5, 0.5], ["Te", "4g", 0, 0.3357, 0], ["Te", "4h", 0, 0.1796, 0.5]], "relaxed_in": "r²SCAN+rVV10", "starting_structure": "a calculated one from the Alexandria database"}, "values": {"filled_shells": {"Y 4d": {"electrons_per_atom": 2.2, "centre_eV": -2.73, "lower_mark_eV": null, "upper_mark_eV": -0.4}, "Cu 3d": {"electrons_per_atom": 9.6, "centre_eV": -3.44, "lower_mark_eV": -3.7, "upper_mark_eV": -3.2}, "Te 5s": {"electrons_per_atom": 1.6, "centre_eV": -12.53, "lower_mark_eV": -12.9, "upper_mark_eV": -12.1}, "Te 5p": {"electrons_per_atom": 4.6, "centre_eV": -4.17, "lower_mark_eV": -5.4, "upper_mark_eV": -3.0}}, "states_at_the_fermi_level_per_eV_per_atom": 0.29, "mean_states_per_eV_per_atom_in_ranges_from_the_fermi_level": {"−1.5 to 0 eV": 0.39, "−0.3 to 0 eV": 0.29, "0 to 0.3 eV": 0.35, "0 to 1.5 eV": 0.61}, "shares_at_the_fermi_level_percent": {"Y 4d": 78, "Te 5p": 7, "Cu 3d": 3, "the rest": 11}, "states_at_the_fermi_level_per_eV_per_atom_of_its_element": {"Y 4d": 0.45, "Cu 3d": 0.11, "Te 5s": 0.003, "Te 5p": 0.051}}, "ground_state": {"method": "r²SCAN+rVV10", "program": "our DFT code", "energy_above_hull_meV_per_atom": 0, "magnetic_order": "none"}, "notes_on_the_results": {"notes": ["Part of Y 4d lies far down, among the s bands, which pull its lower mark down to −7.9 eV, so that isn't given as a value.", "Within 1.5 eV of the Fermi level the density of states, per eV and atom and averaged over about 0.1 eV, is highest (1.03) at −0.60 eV. It stays above half of that from −0.93 to −0.38 eV. Unaveraged, it is under 0.002, as in a gap or a very light band, from about −2.44 to −1.04 eV."]}, "run_times": {"this_property": ["Our DFT code, r²SCAN+rVV10 single point with density of states (12 atoms, 180 k-points, 1,210-point k-mesh for the density of states): 68 s on 16 vCPUs (AMD EPYC)."]}}